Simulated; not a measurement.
{"formula": "Ba2RhTaO6", "space_group": "P6_3/mmc", "property": "dielectric response", "method": {"name": "r²SCAN perturbation theory, at 0 K", "program": "dft"}, "notes": ["The indices and the reflectance, at normal incidence, hold well below the gap and above the vibrations, and the polarisability is by Clausius and Mossotti's relation. A single permittivity is a mean over directions, and the single index and the reflectance follow from the mean electronic permittivity. The principal indices are listed lowest first, and the birefringence is their spread.", "Tensors have x along a and y in the plane of a and b, and a Born tensor is that of the atom at its site's listed position, with a row for each direction of the field. An element's sites are numbered in the structure's order.", "The listed frequencies are harmonic, at Γ and transverse, with each degenerate set given once. Stability away from Γ wasn't calculated.", "The values leave out spin–orbit coupling.", "The remaining notes are on the crystal's structure and ground state.", "In our tests on compounds of Rh, Ir, Pd, Pt or Au with oxygen or a halogen, the gap in r²SCAN was typically 30 to 50% narrower than HSE06's, which may itself be too wide."], "caution": "Some of these results are doubtful; see the notes after them.", "values": {"static_permittivity": 24.7, "electronic_permittivity": 5.49, "ionic_permittivity": 19.2, "refractive_index": 2.34, "principal_refractive_indices": [2.304, 2.304, 2.418], "birefringence": 0.113, "reflectance_below_the_gap": 0.161, "electronic_polarisability_Å3_per_formula_unit": 19.7, "static_permittivity_tensor": [[24.0, 0, 0], [0, 24.0, 0], [0, 0, 25.9]], "electronic_permittivity_tensor": [[5.31, 0, 0], [0, 5.31, 0], [0, 0, 5.85]], "born_charges_e": [{"site": "Ba1", "mean": 2.9, "tensor": [[2.84, 0, 0], [0, 2.84, 0], [0, 0, 3.01]]}, {"site": "Ba2", "mean": 2.75, "tensor": [[2.83, 0, 0], [0, 2.83, 0], [0, 0, 2.59]]}, {"site": "Ba3", "mean": 3.05, "tensor": [[3.21, 0, 0], [0, 3.21, 0], [0, 0, 2.73]]}, {"site": "Rh", "mean": 1.9, "tensor": [[1.62, 0, 0], [0, 1.62, 0], [0, 0, 2.48]]}, {"site": "Ta", "mean": 7.79, "tensor": [[7.72, 0, 0], [0, 7.72, 0], [0, 0, 7.92]]}, {"site": "O1", "mean": -3.23, "tensor": [[-1.97, 0, 0], [0, -4.29, 1.77], [0, 2.29, -3.44]]}, {"site": "O2", "mean": -1.99, "tensor": [[-1.22, 0, 0], [0, -2.77, 0], [0, 0, -1.98]]}, {"site": "O3", "mean": -2.58, "tensor": [[-1.55, 0, 0], [0, -3.58, 1.38], [0, 1.44, -2.6]]}], "infrared_active_frequencies_cm-1": [82, 86, 95, 107, 119, 127, 131, 184, 187, 246, 287, 338, 371, 405, 411, 498, 502, 550, 617, 684, 846], "permittivity_that_each_adds": [2.81, 0.5, 0.6, 1.1, 0.57, 1.05, 2.6, 1.34, 0.3, 3.06, 1.04, 1.48, 0.35, 0.0, 0.0, 0.54, 0.9, 0.23, 0.39, 0.31, 0.0], "other_optical_frequencies_cm-1": [41, 61, 84, 87, 90, 98, 101, 102, 107, 108, 118, 118, 128, 136, 137, 140, 150, 164, 172, 197, 198, 215, 227, 228, 242, 247, 276, 280, 286, 292, 294, 298, 309, 333, 333, 350, 362, 381, 401, 409, 410, 422, 429, 454, 455, 508, 545, 546, 589, 590, 671, 675, 681, 730, 797, 800, 847], "highest_polar_longitudinal_frequency_cm-1": 846}, "structure": {"cell": {"a": 5.759, "c": 19.156}, "sites": [["Ba", "2a", 0, 0, 0], ["Ba", "2c", "1/3", "2/3", 0.25], ["Ba", "4f", "1/3", "2/3", 0.6399], ["Rh", "4e", 0, 0, 0.1795], ["Ta", "4f", "1/3", "2/3", 0.0627], ["O", "6g", 0.5, 0, 0], ["O", "6h", 0.8487, 0.6974, 0.25], ["O", "12k", 0.1716, 0.3432, 0.1186]], "relaxed_in": "r²SCAN", "starting_structure": "a guess, made by putting other elements into another crystal's structure, and relaxing or resizing it with learned potentials"}, "ground_state": {"method": "r²SCAN", "program": "dft", "energy_above_hull_meV_per_atom": 0, "magnetic_order": "none"}, "notes_on_the_results": {"notes": ["The k-mesh may be coarse for the vibrations. It wasn't refined further, since a small error in their forces would change the static permittivity by under 4%.", "Of the 19.2 that the ions add to the mean permittivity, 3.06 comes from the vibration at 246 cm⁻¹ (kinetic energy 88% O and 12% Ta), 2.81 from that at 82 cm⁻¹ (79% Ba) and 2.60 from that at 131 cm⁻¹ (52% Ba, 24% O and 17% Rh). The polar vibrations' mean frequency, weighted by what each adds and taken over inverse squares, is 136 cm⁻¹.", "The lowest optical vibration's kinetic energy is 37% Ta, 37% Ba and 18% O, and the highest one's 100% O.", "The structure's symmetry forbids piezoelectricity."], "on_the_method": {"known_error": "In our tests against measurements, in r²SCAN, electronic permittivities over 5, in transition metals' compounds, were typically 16% too high (12 crystals), and static ones from 20 to 40 were 16% off (20, mostly measured at room temperature)."}}, "run_times": {"this_property": ["r²SCAN DFPT Γ-point phonons, permittivity and Born charges with their ground state (40 atoms, 50 k-points, further k-points of its own for the field's response): 5.4 min on 16 vCPUs (Intel Xeon)."]}}